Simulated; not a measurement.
{"title": "HF breaking the last Hf–N back bond of (*N)HfF₃, on β-Si₃N₄(0001) with 6.0 NH₂ and 6.0 NH per nm² (after 2 HF)", "sort": "cleavage of the last back bond", "process": "chemical etching, by neutral molecules or atoms in a vacuum, with no ions, light or solvent", "equation": "(*N)HfF₃ + HF(g) → *NH + HfF₄(g)", "notation": "A star marks an atom that is bound to the rest of the solid, a dot a dangling bond, and (g) one molecule or atom in the gas.", "surface": "β-Si₃N₄(0001) with 6.0 NH₂ and 6.0 NH per nm². Hf took the place of the reacting Si atom. On the reacting Hf atom, F took the place of NH₂. The surface had already been through (*N)₂(*NH)HfF + HF(g) → (*N)₂HfF₂···*NH₂. Then came (*N)₂HfF₂ + HF(g) → (*N)HfF₃ + *NH. Each earlier step gave the lowest such product that a search found, whatever its barrier. The reacting atom also has a dative bond to *NH₂, which the step's equation leaves out. The reacting atom also has a dative bond to *NH₂, which the step's equation leaves out.", "molecules": ["HF, hydrogen fluoride"], "series": [{"series": "A molecule breaks one of a surface atom's bonds (the proton's relay: none; the surface: β-Si₃N₄(0001) with 6.0 NH₂ and 6.0 NH per nm²; the site: 1; the bond: to *N (a back bond); the atom's end groups: F₃; the atom's bonds to the solid: 1; the earlier steps: 2 × HF; the reacting element: Hf)", "what_changes": "the etchant", "here": "HF"}, {"series": "A molecule breaks one of a surface atom's bonds (the etchant: HF; the surface: β-Si₃N₄(0001) with 6.0 NH₂ and 6.0 NH per nm²; the site: 1; the bond: to *N (a back bond); the atom's end groups: F₃; the atom's bonds to the solid: 1; the earlier steps: 2 × HF; the reacting element: Hf)", "what_changes": "the proton's relay", "here": "none"}, {"series": "A molecule breaks one of a surface atom's bonds (the etchant: HF; the proton's relay: none; the surface: β-Si₃N₄(0001) with 6.0 NH₂ and 6.0 NH per nm²; the site: 1; the bond: to *N (a back bond); the atom's end groups: F₃; the atom's bonds to the solid: 1; the earlier steps: 2 × HF)", "what_changes": "the reacting element", "here": "Hf"}, {"series": "A molecule breaks one of a surface atom's bonds (the etchant: HF; the proton's relay: none; the surface: β-Si₃N₄(0001) with 6.0 NH₂ and 6.0 NH per nm²; the site: 1; the atom's end groups at first: F; the reacting element: Hf; the kind of bond: one to the solid; the earlier steps' gas: HF)", "what_changes": "the number of earlier steps on that atom", "here": "2, (*N)HfF₃, bond to *N (a back bond)"}], "method": {"slab": "The slab was cut from the bulk crystal, with five atomic planes. Its lowest layers are held at the bulk's places, and their cut bonds are capped with H. Its top was annealed with the learned potential PET-MAD-S 1.6, and r²SCAN+rVV10 then chose among several forms. For this record DFT relaxed all but the 60 held atoms of the slab's 161 (HfSi₄₄N₆₈H₄₅F₃), in a periodic cell of 13.16 by 13.16 Å at 120° (1.50 nm²) that is 22.5 Å high. The cell's sides and the held atoms' places were set beforehand, with our DFT code, another plane-wave PAW code.", "dft": "Plane-wave PAW DFT in VASP 6.6.1, with a cutoff of 500 eV, the Γ point alone, Gaussian smearing of 0.01 eV and a dipole correction. Each gas is one molecule in a box, at the same cutoff. The PAW datasets are VASP's F_GW_new, H_GW, Hf_sv_GW, N_GW_new and Si, whose projectors are applied in real space on slabs. Structures were converged on r²SCAN+rVV10's own forces, to 0.03 eV/Å unless a doubt says otherwise, by our optimiser, in which a learned potential only chooses the next point. Each energy is then a single point from a fresh start, with its total moment held at a whole number. Where a closed shell on a slab had orbitals that polarise easily, or a narrow gap, a start with opposed moments was tried too, and a triplet if that won, if the gap was narrow or, in r²SCAN+rVV10, if one atom had filled and empty levels close together. A molecule with a small gap was tried at other total moments. Other methods began from r²SCAN+rVV10's moments, and on a slab kept an open shell's total. The lowest state is given, and that search can miss a lower one. The values in HSE06-D3(BJ), rev-vdW-DF2 and RPBE are such single points on r²SCAN+rVV10's structures, and not those methods' own minima or saddles. RPBE has no dispersion term, so can put a state that dispersion binds, as it does a large adsorbed molecule, far too high. Short launches in RPBE start each run, seed its spins, and print the charges of r²SCAN+rVV10's orbitals, which they then hold still. Their energies and forces, of which VASP can warn, aren't used. HSE06's exact exchange is on VASP's coarser grid (PRECFOCK = Fast), which by an estimate puts about 1% of such cases off by 0.02 to 0.05 eV, or over 10% of a small value.", "search": "Paths were searched with the potential PET-MAD (PET-MAD-S 1.6, learned from r²SCAN without spin), with D3(BJ) added. From 1 choice of reacting atoms it relaxed 240 poses with the bonds half made, tried to climb from 48 of them to saddles, and drove the bonds from 78 other starts, and found 0 paths. A path, or another reaction altogether, may exist. Beside those counts, a second search from 40 new starts, with another learned potential, offered DFT no further path. The lowest product was also sought by a second search, from new starts.", "zero_point_terms": "They are harmonic, from the vibrations of 16 atoms at and around the reacting bonds, with all the others held. DFT's are from central differences of 0.03 Å, which soften the turning of an X–H, so that a free H₂'s or HF's reads up to about 200i cm⁻¹. "}, "known_errors": ["Where 17 saddles from the same search were set against experiments, mostly for small molecules on silicon and metals, r²SCAN+rVV10's energy from the gas was off by 0.38 eV on average (70% of their mean size), and too low in 16. Against seven measured activation energies of eliminations from silanes, halodisilanes and germanes in the gas, r²SCAN+rVV10 with zero-point terms was off by 0.18 eV on average (8%), and missed our mark on the changes between like reactions (0.28 eV off, or about 100% of their mean size). On those molecules ωB97M-V (7%) and CCSD(T) (5%) met our marks. The highest step of one atom's removal didn't predict the measured activation energies of eight whole etches of Si and SiO₂, and missed our mark. Three of those, all by halogens or their atoms, had a stage for which no path to a stable product was found, and the other five were off by 0.8 eV on average (about 80%). These checks, and any counts of repeated searches, are from calculations in our DFT code, another code. The quickest 26 of 28 steps that were searched afresh in both codes had the same sort of outcome, though in one a search found only a part of the path. Their r²SCAN+rVV10 barriers and other energies differed by a mean 0.018 eV (under 2%), and by at most 0.05 eV but for two reaction energies (0.13 and 0.28 eV), whose searches probably found different products. The other 2 weren't compared.", "In a random 44 steps with a whole barrier, a harder search from another seed moved that by a mean 0.04 eV (3%), and lowered no highest saddle by over 0.05 eV, but in two it found only a barrier 0.3 or 0.5 eV (5 or 48%) higher. Of eight with a partial or stray path, it lowered one by 1.05 eV (75% of those barriers' mean). Of 11 with no barrier, it gave a saddle in one. ", "Energies are electronic ones, extrapolated to no smearing, with no zero-point, thermal or entropy terms and no spin–orbit coupling. They hold for this slab and coverage, and the slab's size wasn't varied for this case.", "A surface that earlier steps prepared may not be in its lowest form. "], "doubts": ["The crystal's own narrow channels run straight through the slab, to its held back."], "reacting_bonds": {"mechanism_searched": "The reacting Hf atom gains F, and the N atom from which it parts gains H.", "where_the_product's_search_began": "directly", "bonds_to_form": ["Hf85–F162", "N94–H163"], "bonds_to_break": ["F162–H163", "Hf85–N94"], "bonds_free_to_break_or_stay": ["Hf85–N99", "Hf85–N148"]}, "outcome": "No path for this step was found, so the barrier is unknown. The search ended thus: “The search with the potential found no path.” The product is the lowest that a separate search with the potential found, relaxed by DFT.", "values": [{"quantity": "barrier", "definition": "No path was found.", "eV": null}, {"quantity": "reaction energy", "definition": "The energy of the products apart less that of the reactants apart. It's negative where the step releases energy.", "eV": {"r²SCAN+rVV10": 0.54, "HSE06-D3(BJ)": 0.67, "rev-vdW-DF2": 0.33, "RPBE": -0.53}, "agreement": "The slab's 3 methods with dispersion agree on the sign, and span 0.34 eV, or 63% of r²SCAN+rVV10's value. RPBE, without dispersion, has the opposite sign to r²SCAN+rVV10.", "zero_point_term_to_add_eV": {"r²SCAN+rVV10": 0.05}}], "states": {"about": "All of these are r²SCAN+rVV10's, unless a key names another method. An atom's number is its place in the cell, and a bonded neighbour is any atom within about 1.3 times the sum of the covalent radii, which at a saddle can be a mere contact. Stiff vibrations are the harmonic ones above 1300 cm⁻¹, of the atoms around the reacting bonds alone. A slab's gap and edges are those of the whole thin slab at its k-points, surface states and underside included, so they aren't the material's own. Where a molecule has no bound empty level, its LUMO is a state of its box. The dipole is the whole cell's, and is positive where its positive end is on top. Bader's charges are from VASP's smooth valence density, in basins that critic2 found, and in tests lay up to 0.23 e from those of our DFT code (about 6% of Si's, and 10% of H's). ", "in_order": [{"state": "the surface before the step", "is": "a minimum", "lengths_Å": {"Hf85–N94": 2.1, "Hf85–N99": 2.4, "Hf85–N148": 2.35}, "stiff_vibrations_per_cm": [1546, 1578, 3200, 3318, 3437, 3504], "bonded_neighbours_Å": {"Hf85": "F158 1.94, F157 1.94, F160 1.97, N94 2.10, N148 2.35, N99 2.40", "N94": "Si91 1.69, Si88 1.71, Hf85 2.10", "N99": "H159 1.03, H132 1.03, Si72 1.79, Hf85 2.40", "N148": "H154 1.02, H151 1.02, Si91 1.78, Hf85 2.35"}, "bader_charges_e": {"Hf85": 2.66, "N94": -2.15, "N99": -1.67, "N148": -1.67}, "gap_eV": {"r²SCAN+rVV10": 4.12, "HSE06-D3(BJ)": 4.67}, "band_edges_from_the_vacuum_eV": {"r²SCAN+rVV10": {"highest_filled": -5.11, "lowest_empty": -0.99}, "HSE06-D3(BJ)": {"highest_filled": -5.73, "lowest_empty": -1.06}}, "dipole_e_Å": 0.04, "angles_deg": {"Hf85–N99–Si72": 157}}, {"state": "the arriving gas", "is": "a molecule of HF", "lengths_Å": {"F162–H163": 0.92}, "stiff_vibrations_per_cm": [4055], "bonded_neighbours_Å": {"F162": "H163 0.92", "H163": "F162 0.92"}, "bader_charges_e": {"F162": -0.77, "H163": 0.77}, "homo_lumo_gap_eV": {"r²SCAN+rVV10": 9.72, "HSE06-D3(BJ)": 10.73}}, {"state": "the surface after the step", "is": "a minimum", "lengths_Å": {"N94–H163": 1.01}, "stiff_vibrations_per_cm": [1522, 1554, 3431, 3506, 3573, 3593, 3610], "bonded_neighbours_Å": {"N94": "H163 1.01, Si91 1.71, Si88 1.72", "N99": "H159 1.01, H132 1.01, Si72 1.70", "N148": "H154 1.01, H151 1.01, Si91 1.72", "H163": "N94 1.01"}, "bader_charges_e": {"N94": -1.99, "N99": -1.71, "N148": -1.68, "H163": 0.44}, "gap_eV": {"r²SCAN+rVV10": 3.73, "HSE06-D3(BJ)": 4.18}, "band_edges_from_the_vacuum_eV": {"r²SCAN+rVV10": {"highest_filled": -4.28, "lowest_empty": -0.55}, "HSE06-D3(BJ)": {"highest_filled": -4.9, "lowest_empty": -0.71}}, "dipole_e_Å": 0.73}, {"state": "the leaving gas", "is": "a molecule of HfF₄", "lengths_Å": {"Hf85–F162": 1.89}, "bonded_neighbours_Å": {"Hf85": "F157 1.89, F162 1.89, F158 1.89, F160 1.89", "F162": "Hf85 1.89"}, "bader_charges_e": {"Hf85": 2.7, "F162": -0.68}, "homo_lumo_gap_eV": {"r²SCAN+rVV10": 9.32, "HSE06-D3(BJ)": 10.44}}]}, "structures": {"about": "Positions in Å of the reacting groups and the atoms that hold them, with the vacuum along +z. The minima and saddles are r²SCAN+rVV10's. The slab is periodic in its plane, so two bonded atoms may be printed a cell apart.", "the surface before the step": "Si72 -1.16 2.40 11.56; Hf85 1.24 2.93 14.85; Si88 3.92 4.03 13.04; Si91 1.20 5.18 12.97; N94 2.23 3.87 13.26; N99 -0.22 2.24 13.07; H132 -1.00 2.07 13.72; N148 0.20 5.00 14.44; H151 0.55 5.59 15.20; H154 -0.77 5.25 14.32; F157 2.36 1.35 14.75; F158 2.14 3.87 16.28; H159 0.26 1.33 12.95; F160 -0.27 2.23 15.90", "the surface after the step": "Si72 -1.17 2.40 11.57; Si88 3.96 4.05 13.06; Si91 1.14 5.20 13.05; N94 2.27 3.95 13.35; N99 -0.25 2.31 13.00; H132 -0.22 3.09 13.64; N148 0.11 5.10 14.42; H151 0.58 4.95 15.30; H154 -0.65 5.77 14.51; H159 0.55 1.70 13.00; H163 1.90 3.04 13.60"}, "run_times": ["r²SCAN+rVV10 relaxation in VASP, with the learned potential PET-MAD choosing the steps (157 atoms): 1,563 s on 16 vCPUs (AMD EPYC).", "r²SCAN+rVV10 single point in VASP, after a rough start in RPBE, 10 runs (157 to 161 atoms): 240 to 400 s each on 32 vCPUs (AMD EPYC, Intel Xeon).", "search for the lowest product with the learned potential PET-MAD and D3(BJ), 4 runs (159 to 163 atoms): 447 to 732 s each on 16 vCPUs (AMD EPYC, Intel Xeon).", "r²SCAN+rVV10 relaxation in VASP, with the learned potential PET-MAD choosing the steps, 9 runs (157 to 161 atoms): 283 to 576 s each on 32 vCPUs (AMD EPYC).", "r²SCAN+rVV10 relaxation of a molecule in VASP, with the learned potential PET-MAD choosing the steps, 3 runs (2 to 5 atoms): 112 to 233 s each on 8 vCPUs (AMD EPYC, Intel Xeon).", "r²SCAN+rVV10 single point of a molecule in VASP, after a rough start in RPBE, 3 runs (2 to 5 atoms): 94 to 146 s each on 8 vCPUs (AMD EPYC).", "relaxations with the learned potential PET-MAD and D3(BJ) (161 atoms): 737 s on 8 vCPUs (AMD EPYC).", "search for the step's paths with the learned potential PET-MAD and D3(BJ), 2 runs (163 atoms): 17,149 to 17,266 s each on 16 vCPUs (AMD EPYC, Intel Xeon).", "starts for a second search with the learned potential PET-MAD and D3(BJ), 2 runs (163 atoms): 578 to 673 s each on 8 vCPUs (AMD EPYC).", "searches for saddles and their ends with a learned potential, and not DFT, 2 runs (163 atoms): 133 to 272 s each on one shared H100.", "first guesses at the step's saddles with the learned potential PET-MAD and D3(BJ) (163 atoms): 957 s on 16 vCPUs (AMD EPYC).", "relaxations with a learned potential, and not DFT (158 atoms): 30 s on one shared H100.", "checks of the proposed structures with the learned potential PET-MAD and D3(BJ) (163 atoms): 66 s on 8 vCPUs (AMD EPYC).", "rev-vdW-DF2 single point of a molecule in VASP, after a rough start in RPBE, 2 runs (2 to 5 atoms): 34 to 107 s each on 8 vCPUs (AMD EPYC).", "RPBE single point of a molecule in VASP, after a rough start in RPBE, 2 runs (2 to 5 atoms): 20 to 35 s each on 8 vCPUs (AMD EPYC).", "HSE06-D3(BJ) single point of a molecule in VASP, after a rough start in RPBE, 2 runs (2 to 5 atoms): 30 to 60 s each on 8 vCPUs (AMD EPYC).", "rev-vdW-DF2 single point in VASP, after a rough start in RPBE, 2 runs (158 to 161 atoms): 254 to 343 s each on 16 vCPUs (AMD EPYC, Intel Xeon).", "RPBE single point in VASP, after a rough start in RPBE, 2 runs (158 to 161 atoms): 183 to 192 s each on 16 vCPUs (AMD EPYC).", "HSE06-D3(BJ) single point in VASP, after a rough start in RPBE, 2 runs (158 to 161 atoms): 357 to 482 s each on 32 vCPUs (AMD EPYC).", "r²SCAN+rVV10 force constants by finite differences in VASP, 2 runs (158 to 161 atoms): 6,033 to 8,205 s each on 32 vCPUs (AMD EPYC, Intel Xeon).", "r²SCAN+rVV10 force constants by finite differences in VASP, 2 runs (2 to 5 atoms): 263 to 1,352 s each on 8 vCPUs (AMD EPYC)."]}